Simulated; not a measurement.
{"formula": "Y5GeSi2", "space_group": "I4/mcm", "property": "plasma frequency and Fermi velocity", "method": {"name": "r²SCAN", "program": "The DFT code and BoltzTraP2 26.3.1", "known_error": "In our tests on 28 metals, its plasma frequencies missed the measured ones by 13% in the median and were mostly too high, most of all in the magnets Fe and FeSn, at 1.7 and 2.6 times the measured."}, "notes": ["BoltzTraP2 interpolated the bands from 905 irreducible k-points. The sums over the Fermi surface are at 300 K, without spin–orbit coupling. The plasma frequency is Drude's, unscreened. All electrons are taken to have one mean free path λ, which isn't calculated. Correlations that make electrons heavier are left out.", "These are the figures of the magnetic order that is given, and can change much with that order."], "caution": "The crystal's structure or ground state is in some doubt; see the notes after the results.", "values": {"plasma_frequency_eV": 1.88, "rms_fermi_velocity_1e5_m_per_s": 1.84, "resistivity_times_mean_free_path_1e-16_ohm_m2": 28.8, "lowest_plasma_frequency_eV": 1.57, "highest_plasma_frequency_eV": 2.02, "resistivity_times_mean_free_path_along_best_axis_1e-16_ohm_m2": 25.1, "resistivity_times_mean_free_path_along_worst_axis_1e-16_ohm_m2": 40.7, "spin_polarisation_of_current_percent": 14}, "structure": {"cell": {"a": 7.596, "c": 13.589}, "sites": [["Y", "4c", 0, 0, 0], ["Y", "16l", 0.1686, 0.6686, 0.1437], ["Ge", "4a", 0, 0, 0.25], ["Si", "8h", 0.3715, 0.8715, 0]], "relaxed_in": "r²SCAN", "starting_structure": "a calculated one from the Alexandria database"}, "ground_state": {"method": "r²SCAN", "program": "dft", "energy_above_hull_meV_per_atom": 59, "magnetic_order": "ferromagnetic"}, "notes_on_the_results": {"notes": ["The plasma frequency is 2.02 eV in the ab plane and 1.57 along c, with a root mean square of 1.88.", "The resistivity times λ is 25.1 × 10⁻¹⁶ Ω m² in the ab plane and 40.7 along c, with a harmonic mean of 28.8.", "The mean plasma frequency is 1.42 eV for the majority spin and 1.23 eV for the minority spin, which add in squares. In these sums the two spins have 0.81 and 0.16 states per eV and atom, with root-mean-square velocities of 1.53 and 2.94 × 10⁵ m/s. With one relaxation time, the current's spin polarisation is 14%, in favour of the majority spin.", "The remaining notes are on the crystal's structure and ground state.", "DFT often gives a metal weak moments that the real one lacks, so this one's may not be real."]}, "run_times": {"this_property": ["r²SCAN single point with band energies, 10 runs (16 atoms, 245 k-points, spin-polarised): from 37 s (bands at 27 k-points) to 2.1 min (bands at 320 k-points) on 16 vCPUs (AMD EPYC), summing to 14 min.", "BoltzTraP2, band interpolation and Boltzmann transport, 5 runs (16 atoms, 20 bands): from 4 s (27 irreducible k-points) to 13 s (905 irreducible k-points) on 4 vCPUs (AMD EPYC), summing to 33 s.", "Together these used 3.9 vCPU-hours."]}}